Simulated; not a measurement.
{"series": "XPS lines: interstitial H in a stack of SiO₂ on the polar faces of 4H-SiC, by its depth at interface 1, the Si face, (0001), of 4H-SiC under SiO₂", "what_changes": "its depth. The atom with the hole differs too, as each member says", "about": "These values are gathered from the members' own records, and the series may have further members that aren't given here. A pair of members is compared in the methods that have both. The methods disagree on it if two put it in opposite orders, each by more than any stated margin, and it's otherwise too close to tell if one is within that margin. Signs are counted likewise. A percentage is null where the mean size is within the margin. Agreement between methods doesn't show that they're right.", "quantities": [{"quantity": "the change that the defect makes in an atom's C 1s binding energy, in eV, with the defect in charge +1", "methods_and_checks": ["XPS binding energies by ΔSCF in VASP 6.6.1, with plane waves to 420 eV and PAW potentials, in the screened hybrid HSE06, the meta-GGA r²SCAN and the GGA PBEsol, each self-consistent. A binding energy is the total energy with one core electron taken from one atom, less the ground state's, with the atoms held. The valence electrons relax about the hole. The hole is spherical and has no spin, and the other core electrons are frozen, so there are no multiplets, spin–orbit splittings, satellites or widths. The structures were relaxed beforehand in our DFT code's HSE06. The runs have the one k-point (¼, ¼, ¼). The electron leaves the cell, and the hole's periodic images are removed by this study's own solution of Komsa and Pasquarello's model, with the layers' calculated optical permittivities. That leaves a lone hole at its nearest interface, with the thick layer on each side going on for ever, and with any layer of under 8.5 Å between them as it is. No layer has free carriers. The defect has the lowest form that a search found near its site, from starts that were built by rule or proposed by learned potentials. It's named as it was built, and its bonds show what it became. Only a few of the added and near atoms have a hole. Most near ones were picked for a bond to an added atom or for the largest change of their potential in our DFT code, so they aren't typical. Each charge has the spin that a search for lower electronic states found in our DFT code, and keeps it with the hole. Of the charges that stayed at the defect, those given are up to three that HSE06 has lowest as the Fermi level crosses the gap of 4H-SiC, with the one at its top, and the neutral one of a bare O vacancy. None under −4 was tried, and those over +4 only for some impurities and added protons. The defect's own images are removed by that model too, with static permittivities, and its cell is lined up with the clean stack at the far atoms. Each binding energy is calculated as a difference from the same line in a gas, and put on an absolute scale by the measured C 1s at 290.91 eV in CH₄ (as given in Huang, J. Chem. Theory Comput., 20, 7990, 2024). A shift uses no measured value. The valence edge of 4H-SiC is its bulk's, at the layer's middle in the clean stack, in each functional's own bands, and a crystal's includes spin–orbit coupling. Its distance from this cell's last filled level is our DFT code's, with r²SCAN's for PBEsol. A measurement from the Fermi level is higher by that level's height over the edge. Against measurements, this study's HSE06 values (r²SCAN's at metals) were off on average by 0.32 eV (28.4%) in 55 shifts of atoms at interfaces or defects (with the right sign in 50 of the 51 of 0.3 eV or more), 0.33 eV (12.1%) in 16 shifts between layers (with the right sign in 16 of the 16 of 0.3 eV or more) and 0.42 eV (42% of a typical shift of 1 eV) in 38 lines counted from another element's or from a metal's Fermi level. Our marks are 25% with nine right signs in ten for each of the first two groups, and 0.5 eV for the third. By those, the first misses. Without GeO₂'s values, whose miss led us to change Ge's PAW file, the first group was 0.29 eV (26.6%) off, and the first misses. 49 more measured values have no calculated one. A measured peak's assignment to a bonding is itself often inferred, and some were measured on another shell, as Ga's and Ge's 3d. As a test of the frozen core, HSE06's shifts between gas molecules were set against all-electron ΔSCF in PySCF: C 1s was, on average over 6 shifts, 0.09 eV (2%) off, mostly too large. Each value is one atom's, in one small model, and atoms of one bonding differ by a few tenths of an eV in a glass. The core is frozen but for the hole."], "members": [{"member": "interstitial H, 4.5 Å into the 4H-SiC from interface 1: C125, bonded to the added H, with bonds to three Si and one H", "HSE06": 1.2, "r²SCAN": 1.18, "PBEsol": 1.05}, {"member": "interstitial H, 0.6 Å into the amorphous SiO₂ from interface 1: C160, 2.7 Å from the defect's centre, with bonds to four Si and one C"}, {"member": "interstitial H, 1.1 Å into the amorphous SiO₂ from interface 1: C160, 2.8 Å from the defect's centre, with bonds to four Si", "HSE06": 1.61, "r²SCAN": 1.58, "PBEsol": 1.48}, {"member": "interstitial H, 1.1 Å into the amorphous SiO₂ from interface 1: C181, bonded to the added H, with bonds to two H and two Si", "HSE06": 0.5, "r²SCAN": 0.54, "PBEsol": 0.44}]}, {"quantity": "the change that the defect makes in an atom's Si 2p binding energy, in eV, with the defect in charge +1", "methods_and_checks": ["XPS binding energies by ΔSCF in VASP 6.6.1, with plane waves to 420 eV and PAW potentials, in the screened hybrid HSE06, the meta-GGA r²SCAN and the GGA PBEsol, each self-consistent. A binding energy is the total energy with one core electron taken from one atom, less the ground state's, with the atoms held. The valence electrons relax about the hole. The hole is spherical and has no spin, and the other core electrons are frozen, so there are no multiplets, spin–orbit splittings, satellites or widths. The structures were relaxed beforehand in our DFT code's HSE06. The runs have the one k-point (¼, ¼, ¼). The electron leaves the cell, and the hole's periodic images are removed by this study's own solution of Komsa and Pasquarello's model, with the layers' calculated optical permittivities. That leaves a lone hole at its nearest interface, with the thick layer on each side going on for ever, and with any layer of under 8.5 Å between them as it is. No layer has free carriers. The defect has the lowest form that a search found near its site, from starts that were built by rule or proposed by learned potentials. It's named as it was built, and its bonds show what it became. Only a few of the added and near atoms have a hole. Most near ones were picked for a bond to an added atom or for the largest change of their potential in our DFT code, so they aren't typical. Each charge has the spin that a search for lower electronic states found in our DFT code, and keeps it with the hole. Of the charges that stayed at the defect, those given are up to three that HSE06 has lowest as the Fermi level crosses the gap of 4H-SiC, with the one at its top, and the neutral one of a bare O vacancy. None under −4 was tried, and those over +4 only for some impurities and added protons. The defect's own images are removed by that model too, with static permittivities, and its cell is lined up with the clean stack at the far atoms. Each binding energy is calculated as a difference from the same line in a gas, and put on an absolute scale by the measured Si 2p at 107.3 eV in SiH₄ (as given in Ozaki, arXiv:1607.05544, 2016). A shift uses no measured value. The valence edge of 4H-SiC is its bulk's, at the layer's middle in the clean stack, in each functional's own bands, and a crystal's includes spin–orbit coupling. Its distance from this cell's last filled level is our DFT code's, with r²SCAN's for PBEsol. A measurement from the Fermi level is higher by that level's height over the edge. Against measurements, this study's HSE06 values (r²SCAN's at metals) were off on average by 0.32 eV (28.4%) in 55 shifts of atoms at interfaces or defects (with the right sign in 50 of the 51 of 0.3 eV or more), 0.33 eV (12.1%) in 16 shifts between layers (with the right sign in 16 of the 16 of 0.3 eV or more) and 0.42 eV (42% of a typical shift of 1 eV) in 38 lines counted from another element's or from a metal's Fermi level. Our marks are 25% with nine right signs in ten for each of the first two groups, and 0.5 eV for the third. By those, the first misses. Without GeO₂'s values, whose miss led us to change Ge's PAW file, the first group was 0.29 eV (26.6%) off, and the first misses. 49 more measured values have no calculated one. A measured peak's assignment to a bonding is itself often inferred, and some were measured on another shell, as Ga's and Ge's 3d. Of the shifts in the first two groups, Si's 36 were 0.20 eV (10.8%) off. As a test of the frozen core, HSE06's shifts between gas molecules were set against all-electron ΔSCF in PySCF: Si 2p was, on average over 5 shifts, 0.26 eV (12%) too large. Each value is one atom's, in one small model, and atoms of one bonding differ by a few tenths of an eV in a glass. The core is frozen but for the hole."], "members": [{"member": "interstitial H, 4.5 Å into the 4H-SiC from interface 1: Si110, bonded to the added H, with bonds to three C and one H", "HSE06": 1.2, "r²SCAN": 1.08, "PBEsol": 0.98}, {"member": "interstitial H, 4.5 Å into the 4H-SiC from interface 1: Si167, 4.1 Å from the defect's centre, with bonds to three C and one O", "HSE06": 0.37, "r²SCAN": 0.37, "PBEsol": 0.35}, {"member": "interstitial H, 0.6 Å into the amorphous SiO₂ from interface 1: Si176, bonded to the added H, with bonds to three C and one H", "PBEsol": 0.4}, {"member": "interstitial H, 1.1 Å into the amorphous SiO₂ from interface 1: Si176, 2.9 Å from the defect's centre, with bonds to three C", "HSE06": 1.16}, {"member": "interstitial H, 3.8 Å into the amorphous SiO₂ from interface 1: Si202, 4.2 Å from the defect's centre, with bonds to four O", "note": "With the defect in charge +1, the stack's own bond O190–H191 has broken.", "HSE06": 0.45, "r²SCAN": 0.45, "PBEsol": 0.43}]}, {"quantity": "the change that the defect makes in an atom's C 1s binding energy, in eV, with the defect in charge −1", "methods_and_checks": ["XPS binding energies by ΔSCF in VASP 6.6.1, with plane waves to 420 eV and PAW potentials, in the screened hybrid HSE06, the meta-GGA r²SCAN and the GGA PBEsol, each self-consistent. A binding energy is the total energy with one core electron taken from one atom, less the ground state's, with the atoms held. The valence electrons relax about the hole. The hole is spherical and has no spin, and the other core electrons are frozen, so there are no multiplets, spin–orbit splittings, satellites or widths. The structures were relaxed beforehand in our DFT code's HSE06. The runs have the one k-point (¼, ¼, ¼). The electron leaves the cell, and the hole's periodic images are removed by this study's own solution of Komsa and Pasquarello's model, with the layers' calculated optical permittivities. That leaves a lone hole at its nearest interface, with the thick layer on each side going on for ever, and with any layer of under 8.5 Å between them as it is. No layer has free carriers. The defect has the lowest form that a search found near its site, from starts that were built by rule or proposed by learned potentials. It's named as it was built, and its bonds show what it became. Only a few of the added and near atoms have a hole. Most near ones were picked for a bond to an added atom or for the largest change of their potential in our DFT code, so they aren't typical. Each charge has the spin that a search for lower electronic states found in our DFT code, and keeps it with the hole. Of the charges that stayed at the defect, those given are up to three that HSE06 has lowest as the Fermi level crosses the gap of 4H-SiC, with the one at its top, and the neutral one of a bare O vacancy. None under −4 was tried, and those over +4 only for some impurities and added protons. The defect's own images are removed by that model too, with static permittivities, and its cell is lined up with the clean stack at the far atoms. Each binding energy is calculated as a difference from the same line in a gas, and put on an absolute scale by the measured C 1s at 290.91 eV in CH₄ (as given in Huang, J. Chem. Theory Comput., 20, 7990, 2024). A shift uses no measured value. The valence edge of 4H-SiC is its bulk's, at the layer's middle in the clean stack, in each functional's own bands, and a crystal's includes spin–orbit coupling. Its distance from this cell's last filled level is our DFT code's, with r²SCAN's for PBEsol. A measurement from the Fermi level is higher by that level's height over the edge. Against measurements, this study's HSE06 values (r²SCAN's at metals) were off on average by 0.32 eV (28.4%) in 55 shifts of atoms at interfaces or defects (with the right sign in 50 of the 51 of 0.3 eV or more), 0.33 eV (12.1%) in 16 shifts between layers (with the right sign in 16 of the 16 of 0.3 eV or more) and 0.42 eV (42% of a typical shift of 1 eV) in 38 lines counted from another element's or from a metal's Fermi level. Our marks are 25% with nine right signs in ten for each of the first two groups, and 0.5 eV for the third. By those, the first misses. Without GeO₂'s values, whose miss led us to change Ge's PAW file, the first group was 0.29 eV (26.6%) off, and the first misses. 49 more measured values have no calculated one. A measured peak's assignment to a bonding is itself often inferred, and some were measured on another shell, as Ga's and Ge's 3d. As a test of the frozen core, HSE06's shifts between gas molecules were set against all-electron ΔSCF in PySCF: C 1s was, on average over 6 shifts, 0.09 eV (2%) off, mostly too large. Each value is one atom's, in one small model, and atoms of one bonding differ by a few tenths of an eV in a glass. The core is frozen but for the hole."], "members": [{"member": "interstitial H, 2.5 Å into the 4H-SiC from interface 1: C125, 2.2 Å from the defect's centre, with bonds to four Si", "HSE06": -0.75, "r²SCAN": -0.74, "PBEsol": -0.68}, {"member": "interstitial H, 0.6 Å into the amorphous SiO₂ from interface 1: C160, 2.7 Å from the defect's centre, with bonds to four Si", "note": "With the defect in charge −1, C181 lies 1.4 Å from its own site in the clean stack.", "HSE06": 0.06, "r²SCAN": 0.06, "PBEsol": 0.07}, {"member": "interstitial H, 0.6 Å into the amorphous SiO₂ from interface 1: C181, 3.1 Å from the defect's centre, with bonds to three Si and one H", "note": "With the defect in charge −1, C181 lies 1.4 Å from its own site in the clean stack.", "HSE06": -1.86, "r²SCAN": -1.79, "PBEsol": -1.66}], "agreement": {"margin": 0.1, "all methods": {"on_each_member's_sign": {"agree": 2, "disagree": 0, "too_close_to_tell": 1}, "on_each_pair's_order": {"agree": 3, "disagree": 0}}, "r²SCAN against HSE06": {"on_each_member's_sign": {"agree": 2, "disagree": 0, "too_close_to_tell": 1}, "on_each_pair's_order": {"agree": 3, "disagree": 0}, "mean_difference": 0.0267, "mean_absolute_difference_as_percent_of_the_mean_size": 3.0, "mean_absolute_difference_in_changes_between_members_as_percent_of_their_mean_size": 3.6}, "PBEsol against HSE06": {"on_each_member's_sign": {"agree": 2, "disagree": 0, "too_close_to_tell": 1}, "on_each_pair's_order": {"agree": 3, "disagree": 0}, "mean_difference": 0.0933, "mean_absolute_difference_as_percent_of_the_mean_size": 10.5, "mean_absolute_difference_in_changes_between_members_as_percent_of_their_mean_size": 9.9}}}, {"quantity": "the change that the defect makes in an atom's Si 2p binding energy, in eV, with the defect in charge −1", "methods_and_checks": ["XPS binding energies by ΔSCF in VASP 6.6.1, with plane waves to 420 eV and PAW potentials, in the screened hybrid HSE06, the meta-GGA r²SCAN and the GGA PBEsol, each self-consistent. A binding energy is the total energy with one core electron taken from one atom, less the ground state's, with the atoms held. The valence electrons relax about the hole. The hole is spherical and has no spin, and the other core electrons are frozen, so there are no multiplets, spin–orbit splittings, satellites or widths. The structures were relaxed beforehand in our DFT code's HSE06. The runs have the one k-point (¼, ¼, ¼). The electron leaves the cell, and the hole's periodic images are removed by this study's own solution of Komsa and Pasquarello's model, with the layers' calculated optical permittivities. That leaves a lone hole at its nearest interface, with the thick layer on each side going on for ever, and with any layer of under 8.5 Å between them as it is. No layer has free carriers. The defect has the lowest form that a search found near its site, from starts that were built by rule or proposed by learned potentials. It's named as it was built, and its bonds show what it became. Only a few of the added and near atoms have a hole. Most near ones were picked for a bond to an added atom or for the largest change of their potential in our DFT code, so they aren't typical. Each charge has the spin that a search for lower electronic states found in our DFT code, and keeps it with the hole. Of the charges that stayed at the defect, those given are up to three that HSE06 has lowest as the Fermi level crosses the gap of 4H-SiC, with the one at its top, and the neutral one of a bare O vacancy. None under −4 was tried, and those over +4 only for some impurities and added protons. The defect's own images are removed by that model too, with static permittivities, and its cell is lined up with the clean stack at the far atoms. Each binding energy is calculated as a difference from the same line in a gas, and put on an absolute scale by the measured Si 2p at 107.3 eV in SiH₄ (as given in Ozaki, arXiv:1607.05544, 2016). A shift uses no measured value. The valence edge of 4H-SiC is its bulk's, at the layer's middle in the clean stack, in each functional's own bands, and a crystal's includes spin–orbit coupling. Its distance from this cell's last filled level is our DFT code's, with r²SCAN's for PBEsol. A measurement from the Fermi level is higher by that level's height over the edge. Against measurements, this study's HSE06 values (r²SCAN's at metals) were off on average by 0.32 eV (28.4%) in 55 shifts of atoms at interfaces or defects (with the right sign in 50 of the 51 of 0.3 eV or more), 0.33 eV (12.1%) in 16 shifts between layers (with the right sign in 16 of the 16 of 0.3 eV or more) and 0.42 eV (42% of a typical shift of 1 eV) in 38 lines counted from another element's or from a metal's Fermi level. Our marks are 25% with nine right signs in ten for each of the first two groups, and 0.5 eV for the third. By those, the first misses. Without GeO₂'s values, whose miss led us to change Ge's PAW file, the first group was 0.29 eV (26.6%) off, and the first misses. 49 more measured values have no calculated one. A measured peak's assignment to a bonding is itself often inferred, and some were measured on another shell, as Ga's and Ge's 3d. Of the shifts in the first two groups, Si's 36 were 0.20 eV (10.8%) off. As a test of the frozen core, HSE06's shifts between gas molecules were set against all-electron ΔSCF in PySCF: Si 2p was, on average over 5 shifts, 0.26 eV (12%) too large. Each value is one atom's, in one small model, and atoms of one bonding differ by a few tenths of an eV in a glass. The core is frozen but for the hole."], "members": [{"member": "interstitial H, 2.5 Å into the 4H-SiC from interface 1: Si110, 3.6 Å from the defect's centre, with bonds to four C", "PBEsol": -0.43}, {"member": "interstitial H, 2.5 Å into the 4H-SiC from interface 1: Si167, bonded to the added H, with bonds to three C, one H and one O", "HSE06": -0.84, "r²SCAN": -0.83, "PBEsol": -0.79}, {"member": "interstitial H, 0.6 Å into the amorphous SiO₂ from interface 1: Si176, bonded to the added H, with bonds to three C and one H", "note": "With the defect in charge −1, C181 lies 1.4 Å from its own site in the clean stack.", "HSE06": -0.74, "r²SCAN": -0.71, "PBEsol": -0.7}, {"member": "interstitial H, 4.7 Å into the amorphous SiO₂ from interface 2: Si202, bonded to the added H, with bonds to four O and one H"}]}, {"quantity": "the change that the defect makes in an atom's C 1s binding energy, in eV, with the defect in charge 0", "methods_and_checks": ["XPS binding energies by ΔSCF in VASP 6.6.1, with plane waves to 420 eV and PAW potentials, in the screened hybrid HSE06, the meta-GGA r²SCAN and the GGA PBEsol, each self-consistent. A binding energy is the total energy with one core electron taken from one atom, less the ground state's, with the atoms held. The valence electrons relax about the hole. The hole is spherical and has no spin, and the other core electrons are frozen, so there are no multiplets, spin–orbit splittings, satellites or widths. The structures were relaxed beforehand in our DFT code's HSE06. The runs have the one k-point (¼, ¼, ¼). The electron leaves the cell, and the hole's periodic images are removed by this study's own solution of Komsa and Pasquarello's model, with the layers' calculated optical permittivities. That leaves a lone hole at its nearest interface, with the thick layer on each side going on for ever, and with any layer of under 8.5 Å between them as it is. No layer has free carriers. The defect has the lowest form that a search found near its site, from starts that were built by rule or proposed by learned potentials. It's named as it was built, and its bonds show what it became. Only a few of the added and near atoms have a hole. Most near ones were picked for a bond to an added atom or for the largest change of their potential in our DFT code, so they aren't typical. Each charge has the spin that a search for lower electronic states found in our DFT code, and keeps it with the hole. Of the charges that stayed at the defect, those given are up to three that HSE06 has lowest as the Fermi level crosses the gap of 4H-SiC, with the one at its top, and the neutral one of a bare O vacancy. None under −4 was tried, and those over +4 only for some impurities and added protons. The defect's own images are removed by that model too, with static permittivities, and its cell is lined up with the clean stack at the far atoms. Each binding energy is calculated as a difference from the same line in a gas, and put on an absolute scale by the measured C 1s at 290.91 eV in CH₄ (as given in Huang, J. Chem. Theory Comput., 20, 7990, 2024). A shift uses no measured value. The valence edge of 4H-SiC is its bulk's, at the layer's middle in the clean stack, in each functional's own bands, and a crystal's includes spin–orbit coupling. Its distance from this cell's last filled level is our DFT code's, with r²SCAN's for PBEsol. A measurement from the Fermi level is higher by that level's height over the edge. Against measurements, this study's HSE06 values (r²SCAN's at metals) were off on average by 0.32 eV (28.4%) in 55 shifts of atoms at interfaces or defects (with the right sign in 50 of the 51 of 0.3 eV or more), 0.33 eV (12.1%) in 16 shifts between layers (with the right sign in 16 of the 16 of 0.3 eV or more) and 0.42 eV (42% of a typical shift of 1 eV) in 38 lines counted from another element's or from a metal's Fermi level. Our marks are 25% with nine right signs in ten for each of the first two groups, and 0.5 eV for the third. By those, the first misses. Without GeO₂'s values, whose miss led us to change Ge's PAW file, the first group was 0.29 eV (26.6%) off, and the first misses. 49 more measured values have no calculated one. A measured peak's assignment to a bonding is itself often inferred, and some were measured on another shell, as Ga's and Ge's 3d. As a test of the frozen core, HSE06's shifts between gas molecules were set against all-electron ΔSCF in PySCF: C 1s was, on average over 6 shifts, 0.09 eV (2%) off, mostly too large. Each value is one atom's, in one small model, and atoms of one bonding differ by a few tenths of an eV in a glass. The core is frozen but for the hole."], "members": [{"member": "interstitial H, 0.6 Å into the amorphous SiO₂ from interface 1: C160, 2.7 Å from the defect's centre, with bonds to four Si"}, {"member": "interstitial H, 1.2 Å into the amorphous SiO₂ from interface 1: C160, 2.8 Å from the defect's centre, with bonds to four Si", "HSE06": 0.63, "r²SCAN": 0.62, "PBEsol": 0.6}, {"member": "interstitial H, 1.2 Å into the amorphous SiO₂ from interface 1: C181, bonded to the added H, with bonds to two H and two Si", "HSE06": -0.2, "r²SCAN": -0.14, "PBEsol": -0.19}]}, {"quantity": "the change that the defect makes in an atom's Si 2p binding energy, in eV, with the defect in charge 0", "methods_and_checks": ["XPS binding energies by ΔSCF in VASP 6.6.1, with plane waves to 420 eV and PAW potentials, in the screened hybrid HSE06, the meta-GGA r²SCAN and the GGA PBEsol, each self-consistent. A binding energy is the total energy with one core electron taken from one atom, less the ground state's, with the atoms held. The valence electrons relax about the hole. The hole is spherical and has no spin, and the other core electrons are frozen, so there are no multiplets, spin–orbit splittings, satellites or widths. The structures were relaxed beforehand in our DFT code's HSE06. The runs have the one k-point (¼, ¼, ¼). The electron leaves the cell, and the hole's periodic images are removed by this study's own solution of Komsa and Pasquarello's model, with the layers' calculated optical permittivities. That leaves a lone hole at its nearest interface, with the thick layer on each side going on for ever, and with any layer of under 8.5 Å between them as it is. No layer has free carriers. The defect has the lowest form that a search found near its site, from starts that were built by rule or proposed by learned potentials. It's named as it was built, and its bonds show what it became. Only a few of the added and near atoms have a hole. Most near ones were picked for a bond to an added atom or for the largest change of their potential in our DFT code, so they aren't typical. Each charge has the spin that a search for lower electronic states found in our DFT code, and keeps it with the hole. Of the charges that stayed at the defect, those given are up to three that HSE06 has lowest as the Fermi level crosses the gap of 4H-SiC, with the one at its top, and the neutral one of a bare O vacancy. None under −4 was tried, and those over +4 only for some impurities and added protons. The defect's own images are removed by that model too, with static permittivities, and its cell is lined up with the clean stack at the far atoms. Each binding energy is calculated as a difference from the same line in a gas, and put on an absolute scale by the measured Si 2p at 107.3 eV in SiH₄ (as given in Ozaki, arXiv:1607.05544, 2016). A shift uses no measured value. The valence edge of 4H-SiC is its bulk's, at the layer's middle in the clean stack, in each functional's own bands, and a crystal's includes spin–orbit coupling. Its distance from this cell's last filled level is our DFT code's, with r²SCAN's for PBEsol. A measurement from the Fermi level is higher by that level's height over the edge. Against measurements, this study's HSE06 values (r²SCAN's at metals) were off on average by 0.32 eV (28.4%) in 55 shifts of atoms at interfaces or defects (with the right sign in 50 of the 51 of 0.3 eV or more), 0.33 eV (12.1%) in 16 shifts between layers (with the right sign in 16 of the 16 of 0.3 eV or more) and 0.42 eV (42% of a typical shift of 1 eV) in 38 lines counted from another element's or from a metal's Fermi level. Our marks are 25% with nine right signs in ten for each of the first two groups, and 0.5 eV for the third. By those, the first misses. Without GeO₂'s values, whose miss led us to change Ge's PAW file, the first group was 0.29 eV (26.6%) off, and the first misses. 49 more measured values have no calculated one. A measured peak's assignment to a bonding is itself often inferred, and some were measured on another shell, as Ga's and Ge's 3d. Of the shifts in the first two groups, Si's 36 were 0.20 eV (10.8%) off. As a test of the frozen core, HSE06's shifts between gas molecules were set against all-electron ΔSCF in PySCF: Si 2p was, on average over 5 shifts, 0.26 eV (12%) too large. Each value is one atom's, in one small model, and atoms of one bonding differ by a few tenths of an eV in a glass. The core is frozen but for the hole."], "members": [{"member": "interstitial H, 0.6 Å into the amorphous SiO₂ from interface 1: Si176, bonded to the added H, with bonds to three C and one H"}, {"member": "interstitial H, 1.2 Å into the amorphous SiO₂ from interface 1: Si176, 2.7 Å from the defect's centre, with bonds to three C", "HSE06": -0.39, "r²SCAN": -0.44}]}]}